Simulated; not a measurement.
{"formula": "Y3Ir2PtSn3", "space_group": "P-62m", "property": "Bader charges", "method": {"name": "r²SCAN, with Bader's analysis of the density", "program": "our DFT code", "known_error": "In our tests on over 100 crystals, our DFT code's and VASP's mean charges of an element differed by 0.01 e in the median, and by about 0.3 e at most, in perchlorates, where our DFT code's match a calculation with all the electrons."}, "notes": ["A Bader charge is not an oxidation state: in a salt it's usually smaller, and in an alloy it also counts how the atoms share the space.", "Our own script averages the atoms' charges, and gives any maximum of the density on a bond between two like atoms of a non-metal or metalloid to those atoms.", "Electrons between the atoms, as in an electride, count as an atom's unless the density has a maximum there.", "The values leave out spin–orbit coupling."], "structure": {"cell": {"a": 7.477, "c": 3.95}, "sites": [["Y", "3f", 0.4057, 0, 0], ["Ir", "2d", "1/3", "2/3", 0.5], ["Pt", "1a", 0, 0, 0], ["Sn", "3g", 0.7359, 0, 0.5]], "relaxed_in": "r²SCAN", "starting_structure": "a calculated one from the Open Quantum Materials Database"}, "values": {"mean_charges_e": {"Y": 1.72, "Ir": -1.88, "Pt": -1.58, "Sn": 0.06}, "mean_basin_volumes_Å3": {"Y": 14.8, "Ir": 28.1, "Pt": 24.4, "Sn": 22.0}}, "ground_state": {"method": "r²SCAN", "program": "our DFT code", "energy_above_hull_meV_per_atom": 37, "magnetic_order": "none"}, "run_times": {"this_property": ["Our DFT code, r²SCAN single point with Bader charges (9 atoms, 637 k-points): 39 s on 4 vCPUs (AMD EPYC)."]}}